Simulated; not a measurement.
{"formula": "Ba4OS3", "space_group": "Pmm2", "property": "spin–orbit splittings at the band edges", "method": {"name": "r²SCAN with spin–orbit coupling", "program": "dft", "known_error": "In our tests on 11 semiconductors with no atom heavier than tellurium, r²SCAN's split-off energies were typically 5% under the measured ones (in Carrier and Wei, arXiv:cond-mat/0403409), while its gaps are usually too narrow, and its spin splittings have had only one test against measurement (Sakano et al., arXiv:1205.3005)."}, "notes": ["The bands, and so the gap, were made self-consistent with spin–orbit coupling, with no atom moved.", "The remaining notes are on the crystal's structure and ground state.", "The gap in r²SCAN+rVV10 is typically 20 to 30% too narrow, by our tests."], "structure": {"cell": {"a": 4.336, "b": 8.769, "c": 6.343}, "sites": [["Ba", "1a", 0, 0, 0], ["Ba", "1b", 0, 0.5, 0.0538], ["Ba", "2h", 0.5, 0.2233, 0.5493], ["O", "1a", 0, 0, 0.603], ["S", "1b", 0, 0.5, 0.5554], ["S", "2h", 0.5, 0.2456, 0.0562]], "relaxed_in": "r²SCAN+rVV10", "starting_structure": "a calculated one from the Open Quantum Materials Database"}, "values": {"r²SCAN_gap_without_the_coupling_eV": 2.48, "r²SCAN_gap_with_the_coupling_eV": 2.47, "valence_top_at": "Γ", "conduction_bottom_at": "Γ", "valence_spin_splitting_meV": 0, "valence_spin_splitting_coefficient_α_eV_Å": "under 0.05", "conduction_spin_splitting_meV": 0, "conduction_spin_splitting_coefficient_α_eV_Å": "under 0.05"}, "ground_state": {"method": "r²SCAN+rVV10", "program": "dft", "energy_above_hull_meV_per_atom": 87, "magnetic_order": "none"}, "notes_on_the_results": {"notes": ["Without the coupling, neither edge is a threefold level that lies clear of the other bands, so no split-off energy is given.", "Spins at the valence edge: the band's two branches lie within 1 meV of each other. Near Γ they have no splitting that is linear in k, or one with a coefficient under 0.05 eV Å. The fit gives about 0.036, which is too small to be resolved here.", "Spins at the conduction edge: the band's two branches lie within 1 meV of each other. Near Γ they have no splitting that is linear in k, or one with a coefficient under 0.05 eV Å.", "The remaining notes are on the crystal's structure and ground state.", "The crystal's relaxation began in space group Pm with 8 atoms in the primitive cell, and ended within 0.03 Å of the higher symmetry of space group Pmm2."]}, "run_times": {"this_property": ["r²SCAN single point, 2 runs (8 atoms): 9 s (54 k-points) and 17 s (144 k-points) on 4 vCPUs (AMD EPYC).", "r²SCAN single point with band energies, 2 runs (8 atoms, 54 k-points): 11 s (bands at 4 k-points) and 21 s (bands at 78 k-points) on 4 vCPUs (AMD EPYC).", "r²SCAN+SOC single point with band energies (8 atoms, 54 k-points, with a search for the band edges over many further k-points): 36 s on 16 vCPUs (AMD EPYC).", "Together these used 13 vCPU-minutes."]}}